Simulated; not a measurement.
{"formula": "BaSrCa2Cl8", "space_group": "P2/m", "property": "refractive index and optical absorption", "method": {"name": "r²SCAN+rVV10 by independent particles, moved to HSE06's gap, without excitons, local fields, phonons or spin–orbit coupling", "program": "dft", "known_error": "In our tests on 54 crystals with direct gaps over 1.2 eV, it missed the refractive index measured below the gap by 3% on average, while Abbe numbers were about a quarter too high, and absorption near the edge was often only half the measured."}, "notes": ["The onsets rest on HSE06's gap, which is too narrow in such halides, and leave out excitons, which lower a real edge and so take back part of that error. In our tests on five, that gap lay from 1.5 eV under the measured edge of absorption to 0.3 above it.", "The remaining notes are on the crystal's structure and ground state.", "The gap of a halide in r²SCAN+rVV10 is typically 25 to 35% too narrow, by our tests."], "caution": "The crystal's structure or ground state is in some doubt; see the notes after the results.", "values": {"refractive_index_at_long_wavelengths": 1.65, "electronic_permittivity": 2.72, "refractive_index_at_589_nm": 1.67, "refractive_index_at_589_nm_by_polarisation": {"at 28° from c": 1.66, "at 29° from a": 1.67, "along b": 1.69}, "birefringence_at_long_wavelengths": 0.028, "birefringence_at_589_nm": 0.03, "abbe_number": 46, "onset_of_direct_absorption_at_1_per_μm_eV": 6.86, "onset_above_band_gap_eV": 0.19, "onset_of_direct_absorption_at_10_per_μm_eV": 7.44, "direct_absorption_at_589_nm_per_μm": 0, "efficiency_of_an_ideal_solar_cell_0.5_μm_thick_by_direct_absorption_percent": 0.0}, "structure": {"cell": {"a": 6.534, "b": 8.723, "c": 6.458, "beta": 90.99}, "sites": [["Ba", "1a", 0, 0, 0], ["Sr", "1b", 0, 0.5, 0], ["Ca", "2l", 0.5, 0.2546, 0.5], ["Cl", "2m", 0.2726, 0, 0.6222], ["Cl", "2n", 0.2685, 0.5, 0.6422], ["Cl", "4o", 0.2633, 0.2626, 0.152]], "relaxed_in": "r²SCAN+rVV10", "starting_structure": "a calculated one from the Alexandria database"}, "ground_state": {"method": "r²SCAN+rVV10", "program": "dft", "energy_above_hull_meV_per_atom": 77, "magnetic_order": "none"}, "notes_on_the_results": {"notes": ["Every transition is moved up by 0.85 eV, which makes the least direct gap 6.70 eV, as in HSE06. The band gap in HSE06 is 6.67 eV, and without phonons nothing is absorbed between the two.", "The transition across r²SCAN+rVV10's least direct gap, at Γ, is weak: its Kane energy 2|p|²/m is 0.79 eV, as a mean over polarisations. The first transition at that point whose mean Kane energy is 1 eV or more lies 0.31 eV higher.", "Some polarisation reaches 1 per μm at 6.74 eV, and at 7.08 eV all of them do, a spread of 0.33 eV. The first polarisation lies nearly perpendicular to the ab plane and the last along b, 90° apart.", "Up to 14 eV, the mean ε₂, smoothed by 0.1 eV, has a peak of 4.2 at 9.4 eV.", "The remaining notes are on the crystal's structure and ground state.", "The crystal's relaxation moved far from the starting structure."]}, "run_times": {"this_property": ["HSE06 single point with band energies (12 atoms, 16 k-points, bands at 6 k-points): 13 s on 16 vCPUs (Intel Xeon).", "r²SCAN+rVV10 single point with independent-particle optics (12 atoms, 54 k-points, 138 bands, k·p interpolation between the k-points): 1.8 min on 4 vCPUs (Intel Xeon).", "r²SCAN+rVV10 single point with independent-particle optics (12 atoms, 54 k-points, 1 k-point for the optics, 60 empty bands): 44 s on 4 vCPUs (Intel Xeon).", "Together these used 13 vCPU-minutes."]}}